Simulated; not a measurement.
{"formula": "HgF", "space_group": "I4/mmm", "property": "electric field gradients and quadrupole couplings", "method": {"name": "r²SCAN+rVV10", "program": "dft", "known_error": "These runs use's own PAW data, which differ from the ground state's."}, "notes": ["The gradients are for atoms at rest. Vzz is the tensor's principal value of largest size. A coupling is the size of eQVzz/h, for the isotope's tabulated quadrupole moment Q (Stone, IAEA, INDC(NDS)-0833, 2021).", "Spin–orbit coupling is left out, which can move the gradients at and beside Hg. In our tests it moved some heavy elements' by next to nothing, and Bi's in Bi₂Se₃ by over half.", "We haven't compared a gradient at Hg with measurement, so the known error doesn't cover it."], "caution": "The crystal's structure or ground state is in some doubt; see the notes after the results.", "structure": {"cell": {"a": 3.592, "c": 11.017}, "sites": [["Hg", "4e", 0, 0, 0.1148], ["F", "4e", 0, 0, 0.3105]], "relaxed_in": "r²SCAN+rVV10", "starting_structure": "a measured one from the Crystallography Open Database"}, "values": {"sites": {"Hg": {"Vzz_1e21_V_per_m2": -44.2, "asymmetry": 0.0, "Vzz_axis": "along c (towards a neighbouring F)", "isotope": "201Hg", "quadrupole_coupling_size_MHz": 413, "highest_NQR_line_MHz": 207}, "F": {"Vzz_1e21_V_per_m2": 7.12, "asymmetry": 0.0}}}, "ground_state": {"method": "r²SCAN+rVV10", "program": "dft", "energy_above_hull_meV_per_atom": 0, "magnetic_order": "none"}, "notes_on_the_results": {"notes": ["The remaining notes are on the crystal's structure and ground state.", "In our tests on crystals of molecules, so narrow a gap in r²SCAN+rVV10 was typically 25 to 40% narrower than HSE06's, which may itself be too narrow."]}, "run_times": {"this_property": ["r²SCAN+rVV10 single point with electric field gradients (4 atoms, 512 k-points): 6 s on 4 vCPUs (Intel Xeon)."]}}